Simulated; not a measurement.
{"formula": "Co4Ni2Rh3", "space_group": "C2/m", "property": "magnetic moments under pressure", "method": {"name": "r²SCAN, from cells of slightly less and more volume with the shape and atoms relaxed, at 0 K", "program": "dft", "known_error": "In our tests of r²SCAN on three strongly magnetic metals, the net moment's fall with pressure was within 12% of the measured one in two of them, but three times too small in YFe₂, and in 29 crystals whose d ln m/d ln V was 1 or more, another meta-GGA found no magnetic order in half, and typically differed by a factor of two in the rest."}, "notes": ["The remaining notes are on the crystal's structure and ground state.", "r²SCAN puts the magnetic metals Cr, Fe and Co too low in energy beside many of their compounds, so one that has been made can seem unstable, most of all where that element is among its competing phases.", "r²SCAN can give a metal moments that are too large, or that the real one lacks, and can choose the wrong order."], "caution": "The crystal's structure or ground state is in some doubt; see the notes after the results.", "values": {"log_moment_slope_with_log_volume": 0.97, "hydrostatic_bulk_modulus_GPa": 206}, "structure": {"cell": {"a": 10.545, "b": 3.673, "c": 5.85, "beta": 107.99}, "sites": [["Co", "4i", 0.1142, 0, 0.6648], ["Co", "4i", 0.3233, 0, 0.9933], ["Ni", "4i", 0.2264, 0, 0.3326], ["Rh", "2a", 0, 0, 0], ["Rh", "4i", 0.4425, 0, 0.6658]], "relaxed_in": "r²SCAN", "starting_structure": "a calculated one from the Alexandria database"}, "ground_state": {"method": "r²SCAN", "program": "dft", "energy_above_hull_meV_per_atom": 54, "magnetic_order": "ferromagnetic"}, "notes_on_the_results": {"notes": ["With 2% less and more volume (steps of 0.02 in ln V), and the shape and atoms relaxed, in the same magnetic order, the pressure changes by +4.37 and −3.87 GPa, which is a bulk modulus of 206 GPa. Each 1% of volume changes a by 0.12%, b by 0.35% and c by 0.49%, and the angles too.", "The integral of the spin density's size, which is 1.50 μB per atom, changes by −1.98% when squeezed and by +1.89% when stretched, so d ln m/d ln V is 0.97. The net moment changes by −0.251 and +0.246 μB per formula unit.", "The remaining notes are on the crystal's structure and ground state.", "The ground state leaves out spin–orbit coupling, which is strong on Rh, and can change or remove the moments, and with them the order and any gap."]}, "run_times": {"this_property": ["r²SCAN relaxation in a fixed cell, 9 runs (9 atoms, 784 k-points, spin-polarised): from 38 s (1 step) to 2.2 min (4 steps) on 16 vCPUs (Intel Xeon), summing to 11 min."]}}